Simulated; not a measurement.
{"title": "Ti dissolved in Nb₂N", "series": ["Guests in Nb₂N, between the sites", "Guests in Nb₂N, on the Nb site", "Ti in conducting nitrides, between the sites", "Ti in conducting nitrides, on a metal's site"], "method": "Plane-wave PAW DFT in our DFT code, in a neutral periodic cell of the ideal crystal, of fixed size, at 0 K, with no zero-point energy or spin–orbit coupling. The learned potential PET-OMat-S 1.0 proposed starting structures, and gives none of the values. r²SCAN relaxed them with quicker settings: a 2×2×2 k-mesh, a smearing of 0.2 eV, coarser grids, larger cores for a host's late metals, and plane waves that fade out around 390 eV. r²SCAN's energies are single points at those structures, on a 6×6×6 mesh (interpolated from a coarser one) with that cutoff at 510 eV and a search for lower electronic and magnetic states, and are extrapolated from a smearing of 0.1 eV to none. PBEsol, RPBE and optB86b-vdW gave single points on the coarse mesh, with spin only where r²SCAN has moments and with those structures stretched to each one's own lattice, and take r²SCAN's correction for the mesh.", "definitions": "A solution energy is that of putting one guest atom in the crystal, and is positive where that costs energy. The guest comes from hexagonal close-packed Ti. A removed host atom goes to a reservoir at either of two limits. Each is where the host meets that pure element (body-centred cubic Nb; N₂ gas) or, if that comes first, where the other element's vacancies cost nothing. Each method has its own limits, which are named as in r²SCAN. These are outer bounds, which ignore antisites, the host's other compounds and any that the guest would form. A relaxation volume is by how much the defect would swell the crystal at a fixed shape (which the bulk modulus also assumes), from the cell's pressure. The strain energy is roughly what that swelling would take off the solution energy, and hasn't been taken off. A route's highest saddle includes the making of any vacancy, and so is its activation energy in equilibrium, along its easiest direction. Routes and sites that aren't listed aren't compared, and may be lower.", "known_errors": "These solution energies haven't been checked against measurements. Interstitials' barriers in compounds haven't been checked against measurements. In compounds, activation energies were on average 51% off the measured ones, and 9 of 10 were too high. That misses our mark for the values. In tests, a final mesh 1.6 times as dense moved 9 solution energies by 0.03 eV on average (0.9% of their size, and 0.06 eV at most). Cells of twice the size moved 15 solution energies by 0.05 eV on average (1.4% of their size, and 0.19 eV at most). VASP in our DFT code's place moved 9 solution energies by 0.01 eV on average (0.3% of their size, and 0.03 eV at most).", "host": {"name": "Nb₂N", "structure": "ε-Fe₂N type, a hexagonal metal with half its octahedral holes filled", "space_group": "P-31m (162)", "r²SCAN lattice constants, Å": [5.304, 5.304, 4.977], "r²SCAN bulk modulus, GPa": 270, "supercell": "108 sites, at least 11.72 Å from their images", "formation energy, eV per atom": {"r²SCAN": -1.05, "PBEsol": -1.07, "RPBE": -0.81, "optB86b-vdW": -1.05}, "r²SCAN mean Bader charges, e": {"Nb": 0.89, "N": -1.78}, "r²SCAN chemical potentials, in eV from the pure elements'": {"Nb-rich": {"Nb": 0.0, "N": -3.15}, "N-rich": {"Nb": -1.58, "N": 0.0}}}, "sites": {"on the Nb site": {"solution energy, eV": {"against pure Nb": {"r²SCAN": -0.77, "PBEsol": -0.73, "RPBE": -0.68, "optB86b-vdW": -0.73}, "Nb-rich": {"r²SCAN": -0.77, "PBEsol": -0.73, "RPBE": -0.68, "optB86b-vdW": -0.73}, "N-rich": {"r²SCAN": -2.34, "PBEsol": -2.33, "RPBE": -1.9, "optB86b-vdW": -2.3}}, "agreement": "r²SCAN, PBEsol, RPBE and optB86b-vdW put its value against pure Nb from -0.77 to -0.68 eV, a spread of 12% of r²SCAN's value.", "in r²SCAN": {"guest's nearest atoms' distances, Å": {"N": [2.12, 2.12, 2.15]}, "guest's moment, μB": 0.0, "relaxation volume, Å³": -2.0, "those distances in the perfect crystal, Å": {"N": [2.16, 2.17, 2.17]}, "guest's distance from the site, Å": 0.02, "largest move of a host atom, Å": 0.04, "strain energy of the fixed cell, eV": 0.0, "atoms around the guest (x y z from it, Å)": "N 1.74 0.02 -1.21; N -0.89 -1.49 -1.21; N -0.88 1.52 1.23; Nb 0.87 -1.51 -2.47; Nb -1.77 0.01 2.46; Nb 0.88 1.54 2.46; Nb 2.64 -1.51 0.02; Nb -0.02 -3.04 0.02; Nb 0.88 -1.52 2.49; Nb 0.88 1.54 -2.49; Nb -1.77 0.01 -2.49; Nb 2.64 1.55 0.01; Nb -2.66 -1.51 0.01; Nb -0.01 3.07 0.01; Nb -2.66 1.54 0.01"}}, "added, as an interstitial": {"solution energy, eV": {"r²SCAN": 5.89, "PBEsol": 5.96, "RPBE": 5.91, "optB86b-vdW": 5.76}, "agreement": "r²SCAN, PBEsol, RPBE and optB86b-vdW put it from 5.76 to 5.96 eV, a spread of 3% of r²SCAN's value.", "in r²SCAN": {"form": "The guest lies off the sites, 0.77 Å from the nearest. Empty or shared sites: N (0.8 Å from the guest), Nb (1.6 Å from the guest). An atom of N (2.3 Å from the guest) lies off the sites, 2.15 Å from an atom of Nb. An atom of Nb (2.3 Å from the guest) lies off the sites, 2.07 Å from an atom of N.", "guest's nearest atoms' distances, Å": {"N": [2.22, 2.31], "Nb": [2.3, 2.36, 2.52, 2.54, 2.72, 2.8]}, "guest's Bader charge, e": 0.48, "guest's Bader volume, Å³": 11.7, "guest's moment, μB": 0.0, "relaxation volume, Å³": 18.4, "atoms around the guest (x y z from it, Å)": "N 1.90 1.13 0.10; Nb 1.58 -0.12 -1.67; N -0.63 -0.32 -2.20; Nb 0.55 1.37 1.84; Nb -1.78 1.26 -1.26; Nb 0.16 -2.05 1.49; Nb -1.54 -1.94 -1.11; Nb -2.43 -0.30 1.35; Nb 1.04 2.71 -1.10; Nb 2.81 -0.40 1.31", "strain energy of the fixed cell, eV": 0.2}}}, "compared": {"Nb-rich": {"lowest of these sites": {"r²SCAN": "Nb site", "PBEsol": "Nb site", "RPBE": "Nb site", "optB86b-vdW": "Nb site"}, "each route's highest saddle over the guest on its lowest site, eV": {"as an interstitial": {"r²SCAN": 7.38, "PBEsol": 7.32, "RPBE": 7.23, "optB86b-vdW": 7.13}, "by Nb vacancies": {"r²SCAN": 6.06, "PBEsol": 6.37, "RPBE": 5.66, "optB86b-vdW": 6.17}}, "lowest of these routes": {"r²SCAN": "by Nb vacancies", "PBEsol": "by Nb vacancies", "RPBE": "by Nb vacancies", "optB86b-vdW": "by Nb vacancies"}}, "N-rich": {"lowest of these sites": {"r²SCAN": "Nb site", "PBEsol": "Nb site", "RPBE": "Nb site", "optB86b-vdW": "Nb site"}, "each route's highest saddle over the guest on its lowest site, eV": {"as an interstitial": {"r²SCAN": 8.96, "PBEsol": 8.93, "RPBE": 8.45, "optB86b-vdW": 8.71}, "by Nb vacancies": {"r²SCAN": 4.48, "PBEsol": 4.76, "RPBE": 4.44, "optB86b-vdW": 4.59}}, "lowest of these routes": {"r²SCAN": "by Nb vacancies", "PBEsol": "by Nb vacancies", "RPBE": "by Nb vacancies", "optB86b-vdW": "by Nb vacancies"}}}, "run_times": ["r²SCAN relaxation of the perfect supercell, in our DFT code (108 atoms): 61 s on 16 vCPUs (AMD EPYC).", "r²SCAN single points at the full cutoff, on the fine mesh with a search for lower electronic states, and on the coarse mesh, in our DFT code, 7 runs (108 to 109 atoms): 679 to 3,931 s each on 16 vCPUs (AMD EPYC, Intel Xeon).", "single points in PBEsol, RPBE, optB86b-vdW, in our DFT code, 3 runs (108 to 109 atoms): 146 to 1,409 s each on 8 vCPUs (AMD EPYC).", "relaxations of a reference crystal or molecule in each functional, in our DFT code, 8 runs (1 to 9 atoms): 7 to 87 s each on 8 vCPUs (AMD EPYC).", "a search for single sites' forms with the learned potential PET-OMat-S 1.0, which only proposes structures (108 atoms): 39 s on 4 vCPUs (AMD EPYC).", "r²SCAN relaxations of one site, in our DFT code (108 atoms): 157 s on 8 vCPUs (AMD EPYC).", "a search for forms and paths with the learned potential PET-OMat-S 1.0, which only proposes structures (109 atoms): 740 s on 8 vCPUs (AMD EPYC).", "a stretch of the search for the lowest path, which is many r²SCAN relaxations and elastic bands, in our DFT code, 5 runs (109 atoms): 1,449 to 4,542 s each on 16 vCPUs (AMD EPYC, Intel Xeon).", "single points in HSE06, in our DFT code (109 atoms): 53 s on one H100."]}